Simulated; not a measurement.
{"formula": "TlV2SbO8", "space_group": "Pnma", "property": "Mössbauer parameters", "of": {"nucleus": "121Sb"}, "method": {"name": "r²SCAN", "program": "dft", "known_error": "In our tests its isomer shifts missed 16 measured ones by 0.5 mm/s on average, and its quadrupole couplings missed 83 measured ones of various elements, three of them Sb's, by 10% in the median."}, "notes": ["The parameters are for atoms at rest. Velocities are for the γ ray of 37.13 keV. The coupling is eQVzz, for the ground level's tabulated quadrupole moment Q of −543 mb (Stone, IAEA, INDC(NDS)-0833, 2021).", "The isomer shift is against InSb, from the density at the nucleus by a straight line that is fitted to the measured shifts of 16 sites. In our tests that line put InSb itself at +0.47 mm/s, and not at zero. How well it ranks similar crystals hasn't been tested.", "Spin–orbit coupling is left out, which can move the gradients at and beside Tl and Sb. In our tests it moved some heavy elements' by next to nothing, and Bi's in Bi₂Se₃ by over half.", "The remaining notes are on the crystal's structure and ground state.", "A measured crystal that otherwise matches it is reported with a distortion to a lower symmetry, which the calculated one lacks.", "In our tests on thirteen oxides of pentavalent V, the gap in r²SCAN was from 13% narrower than the measured one to 30% wider, and more often wider."], "values": {"sites": {"Sb": {"isomer_shift_mm_per_s": 8.99, "quadrupole_coupling_mm_per_s": -0.54, "Vzz_1e21_V_per_m2": 1.24, "asymmetry": 0.25, "Vzz_axis": "towards a neighbouring O"}}}, "structure": {"cell": {"a": 14.81, "b": 5.572, "c": 8.777}, "sites": [["Tl", "4c", 0.1116, 0.25, 0.0685], ["V", "4c", 0.2179, 0.25, 0.483], ["V", "4c", 0.4776, 0.25, 0.7947], ["Sb", "4c", 0.3752, 0.25, 0.1726], ["O", "4c", 0.1323, 0.25, 0.3714], ["O", "4c", 0.3163, 0.25, 0.374], ["O", "4c", 0.3922, 0.25, 0.6807], ["O", "4c", 0.4441, 0.25, 0.9817], ["O", "8d", 0.0426, 0.5035, 0.7533], ["O", "8d", 0.2117, 0.5084, 0.5979]], "relaxed_in": "r²SCAN", "starting_structure": "a measured one from the Crystallography Open Database"}, "ground_state": {"method": "r²SCAN", "program": "dft", "energy_above_hull_meV_per_atom": 0, "magnetic_order": "none"}, "notes_on_the_results": {"notes": ["By Löwdin's projections, Sb's valence shell holds 0.94 s and 1.71 p electrons, of which the p orbital along the axis of Vzz holds 0.56 electrons, and the two across it 0.57 each on average. These counts move charge from anions to cations, so they compare only between sites with like neighbours, and to about 0.03 electron. In our tests an imbalance of under 0.2 electron followed the gradient poorly. In a few test crystals an s electron was worth about −19 mm/s of shift, and a p electron +1.", "The remaining notes are on the crystal's structure and ground state.", "The crystal's relaxation began in space group P2_1/c with 48 atoms in the primitive cell, and ended within 0.03 Å of the higher symmetry of space group Pnma."]}, "run_times": {"this_property": ["r²SCAN single point with electric field gradients (48 atoms, 60 k-points): 46 s on 16 vCPUs (AMD EPYC).", "r²SCAN single point (48 atoms, 60 k-points): 53 s on 16 vCPUs (AMD EPYC).", "Together these used 26 vCPU-minutes."]}}